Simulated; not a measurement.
{"formula": "TlErSe2", "space_group": "R-3m", "property": "band gap under pressure", "method": {"name": "r²SCAN+rVV10, from cells of slightly less and more volume with the shape and atoms relaxed, at 0 K", "program": "our DFT code", "known_error": "In our tests of r²SCAN on nine mostly stiff crystals without moments, the gap's dE/d ln V was on average 1.0 eV from the measured one and its dE/dP 7 meV per GPa, though a soft crystal's error per GPa can be many times that; none of those tests used our PAW files with 4f in the core."}, "notes": ["With 4f held in the core, the band edges are those of the other electrons, and the real crystal may have a 4f level between them.", "The slopes leave out spin–orbit coupling, which can change them.", "The remaining notes are on the crystal's structure and ground state.", "Er is calculated as trivalent, with its 4f electrons held in the core, so their moment and levels are left out. Its PAW file is pslibrary's, regenerated with an added f projector that was set by agreement with VASP.", "The gap in r²SCAN+rVV10 is typically 20 to 30% too narrow, by our tests.", "With spin–orbit coupling a gap in r²SCAN+rVV10 is usually too narrow, so it needn't be nearer the real one than the gap without.", "The ground state's values with spin–orbit coupling are our DFT code's without it, plus the changes that VASP finds in r²SCAN, since our DFT code can't add it with our PAW files that hold 4f electrons in the core."], "caution": "Some of these results are doubtful; see the notes after them.", "structure": {"cell": {"a": 4.091, "c": 23.101}, "sites": [["Tl", "3a", 0, 0, 0], ["Er", "3b", 0, 0, 0.5], ["Se", "6c", 0, 0, 0.2346]], "relaxed_in": "r²SCAN+rVV10", "starting_structure": "a calculated one from the Materials Project"}, "values": {"gap_slope_with_pressure_meV_per_GPa": null, "gap_slope_with_log_volume_eV": null, "least_direct_gap_slope_with_log_volume_eV": 0.55, "hydrostatic_bulk_modulus_GPa": 47.6}, "ground_state": {"method": "r²SCAN+rVV10", "program": "our DFT code", "energy_above_hull_meV_per_atom": 0, "band_gap_eV": 1.38, "band_gap_with_spin_orbit_eV": 1.25, "magnetic_order_without_4f_moments": "none"}, "notes_on_the_results": {"notes": ["With 2% less and more volume (steps of 0.02 in ln V), and the shape and atoms relaxed, the pressure changes by +1.00 and −0.91 GPa, which is a bulk modulus of 47.6 GPa. Each 1% of volume changes a by 0.34% and c by 0.31%.", "The r²SCAN+rVV10 gap changes by −48 meV when squeezed and by +34 meV when stretched. Those make no single slope. The squeezed side alone gives a dE/d ln V of 2.38 eV and the stretched side 1.69, and neither counts as a result.", "The least direct gap changes by −14 meV when squeezed and by +8 meV when stretched, so its dE/d ln V is 0.55 eV and its dE/dP is −11.7 meV per GPa. The two sides differ, so that slope is rough.", "A slope of under 1 eV in the volume is within the method's error, so even its sign is unsure.", "The remaining notes are on the crystal's structure and ground state.", "The ground state's band edges weren't searched for again with spin–orbit coupling, so its gap with that may be too wide."]}, "run_times": {"this_property": ["Our DFT code, r²SCAN+rVV10 relaxation in a fixed cell, 5 runs (4 atoms, 392 k-points): from 7 s (1 step) to 17 s (3 steps) on 4 vCPUs (AMD EPYC), summing to 60 s.", "Our DFT code, r²SCAN+rVV10 single point with band energies, 3 runs (4 atoms, 100 k-points, bands at 40 k-points): 7 to 12 s each on 4 vCPUs (AMD EPYC), summing to 28 s.", "Together these used 5.9 vCPU-minutes."]}}